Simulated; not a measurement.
{"formula": "Li2CoSnS4", "space_group": "Pc", "property": "dielectric response", "method": {"name": "r²SCAN finite displacements for the vibrations and the Born charges, by forces and Berry phases, and PBEsol+U (U = 3.32 eV on Co) perturbation theory for the electronic permittivity, at 0 K, in its magnetic order and averaged over that order's domains", "program": "dft", "known_error": "In our tests on magnetic insulators, nearly all with a U, PBEsol's electronic permittivity on its own structures was typically 17% above the measured one (17 crystals, whose mean errors ran from 5 to 40%), and in CrN, where it stood in as it does here, both permittivities were about 35% above those of one measured film."}, "notes": ["The indices and the reflectance, at normal incidence, hold well below the gap and above the vibrations, and the polarisability is by Clausius and Mossotti's relation. A single permittivity is a mean over directions, and the single index and the reflectance follow from the mean electronic permittivity. The principal indices are listed lowest first, and the birefringence is their spread.", "Tensors have x along a and y in the plane of a and b, and a Born tensor is that of the atom at its site's listed position, with a row for each direction of the field. An element's sites are numbered in the structure's order.", "The listed frequencies are harmonic, at Γ and transverse, with each degenerate set given once. Stability away from Γ wasn't calculated.", "The static permittivity is for a cell that keeps its shape, so it leaves out any part from a piezoelectric strain.", "The values leave out spin–orbit coupling.", "The remaining notes are on the crystal's structure and ground state.", "r²SCAN can choose the wrong magnetic order, or give one to a crystal that really has none."], "caution": "Some of these results are doubtful; see the notes after them.", "values": {"static_permittivity": 7.96, "electronic_permittivity": 5.65, "ionic_permittivity": 2.31, "refractive_index": 2.38, "principal_refractive_indices": [2.328, 2.4, 2.402], "birefringence": 0.074, "reflectance_below_the_gap": 0.166, "electronic_polarisability_Å3_per_formula_unit": 24.6, "static_permittivity_tensor": [[8.22, 0, -0.11], [0, 8.1, 0], [-0.11, 0, 7.56]], "electronic_permittivity_tensor": [[5.76, 0, -0.02], [0, 5.77, 0], [-0.02, 0, 5.42]], "born_charges_e": [{"site": "Li1", "mean": 1.02, "tensor": [[1.03, -0.06, 0.15], [0.03, 0.95, -0.21], [-0.16, 0.07, 1.08]]}, {"site": "Li2", "mean": 1.03, "tensor": [[1.03, 0.12, -0.1], [-0.08, 0.96, -0.15], [0.09, 0.05, 1.1]]}, {"site": "Co", "mean": 1.5, "tensor": [[1.59, 0.2, -0.25], [0.02, 1.54, 0.38], [0.18, -0.17, 1.37]]}, {"site": "Sn", "mean": 3.15, "tensor": [[3.27, -0.26, 0.52], [0.12, 3.26, 0.62], [-0.55, -0.36, 2.91]]}, {"site": "S1", "mean": -1.7, "tensor": [[-1.95, 0.14, -0.43], [0.05, -1.38, 0], [-0.15, 0.31, -1.78]]}, {"site": "S2", "mean": -1.64, "tensor": [[-2.11, -0.07, 0.15], [-0.07, -1.28, -0.03], [0.3, 0.22, -1.52]]}, {"site": "S3", "mean": -1.68, "tensor": [[-1.45, 0.05, 0.14], [-0.01, -1.91, -0.35], [0.27, -0.34, -1.68]]}, {"site": "S4", "mean": -1.68, "tensor": [[-1.42, 0, -0.18], [0.13, -2.14, -0.17], [0.01, -0.38, -1.48]]}], "infrared_active_frequencies_cm-1": [64, 67, 75, 83, 107, 111, 111, 121, 131, 133, 138, 141, 152, 153, 165, 180, 192, 243, 253, 278, 283, 285, 287, 299, 301, 327, 329, 331, 333, 335, 338, 341, 342, 344, 345, 346, 347, 350, 353, 355, 358, 363, 365, 369, 380], "permittivity_that_each_adds": [0.0, 0.0, 0.0, 0.0, 0.04, 0.0, 0.02, 0.0, 0.01, 0.09, 0.12, 0.03, 0.05, 0.01, 0.0, 0.01, 0.0, 0.0, 0.0, 0.0, 0.03, 0.05, 0.03, 0.0, 0.05, 0.01, 0.07, 0.03, 0.0, 0.04, 0.12, 0.35, 0.15, 0.01, 0.06, 0.2, 0.0, 0.16, 0.12, 0.07, 0.04, 0.01, 0.13, 0.18, 0.0], "other_optical_frequencies_cm-1": [], "highest_polar_longitudinal_frequency_cm-1": 410}, "structure": {"cell": {"a": 6.365, "b": 6.707, "c": 10.184, "beta": 128.68}, "sites": [["Li", "2a", 0, 0.1628, 0], ["Li", "2a", 0.2536, 0.3359, 0.753], ["Co", "2a", 0.5018, 0.1725, 0.5041], ["Sn", "2a", 0.7454, 0.3282, 0.2501], ["S", "2a", 0.1354, 0.1752, 0.4995], ["S", "2a", 0.3767, 0.3169, 0.2607], ["S", "2a", 0.6195, 0.1504, 0.0041], ["S", "2a", 0.8565, 0.3306, 0.7406]], "relaxed_in": "r²SCAN", "starting_structure": "a measured one from the Crystallography Open Database"}, "ground_state": {"method": "r²SCAN", "program": "dft", "energy_above_hull_meV_per_atom": 0, "magnetic_order": "antiferromagnetic"}, "notes_on_the_results": {"notes": ["Those differ slightly, which adds to the error of any difference between the runs, and can by itself fail a check.", "Perturbation theory here doesn't take r²SCAN with spin, so the electronic permittivity is PBEsol+U's, on the same structure. HSE06 gave no electronic permittivity. The response to a field didn't converge with the k-points of our usual mesh, and no finer one was run. So PBEsol stood in for HSE06, with a U of 3.32 eV on Co. In our tests PBEsol+U's value was 8 to 34% above HSE06's in seven magnets, and 81% in one with a narrow gap, so it doesn't compare well with another crystal's in HSE06.", "Of the 2.31 that the ions add to the mean permittivity, 0.35 comes from the vibration at 341 cm⁻¹ (kinetic energy 58% Li and 35% S) and 0.20 from that at 346 cm⁻¹ (65% S, 25% Li and 10% Sn). The lowest vibration that adds 0.1 or more is at 138 cm⁻¹ (66% S and 19% Sn), and adds 0.12. The polar vibrations' mean frequency, weighted by what each adds and taken over inverse squares, is 265 cm⁻¹. That leaves out those under 133 cm⁻¹, which together add only 0.08.", "The lowest optical vibration's kinetic energy is 60% Sn and 34% S, and the highest one's 72% Li and 26% S.", "For comparison, the crystal was relaxed again and calculated wholly in PBEsol, with a U of 3.32 eV on Co. Its volume there is 1.5% smaller. Its gap on the k-mesh is then 1.72 eV. That gives a mean electronic permittivity of 5.71 and a static one of 7.99, with the lowest vibration at 59 cm⁻¹. That relaxation, and any run in PBEsol with phonons or Berry phases, count in this record's times, but not in its values.", "A separate calculation in HSE06, on the structure that is given, and free to go on to a finer k-mesh, gave a mean electronic permittivity of 4.74.", "The remaining notes are on the crystal's structure and ground state.", "Without a U, the gap in r²SCAN of a compound with moments on an open d shell can be several times too narrow."]}, "run_times": {"this_property": ["r²SCAN finite-difference Γ-point phonons with their ground state (32 atoms, 30 k-points, spin-polarised): 40 min on 16 vCPUs (AMD EPYC).", "r²SCAN single point with Berry-phase polarisation, 97 runs (32 atoms, 50 k-points, spin-polarised): 34 s to 1.9 min each on 16 vCPUs, summing to 1.9 h.", "HSE06 single point (32 atoms, 9 k-points, spin-polarised): 68 s on 16 vCPUs (AMD EPYC).", "HSE06 DFPT permittivity and Born charges with their ground state (32 atoms, 9 k-points, spin-polarised): 2.3 h on 32 vCPUs (AMD EPYC).", "PBEsol+U single point, 4 runs (32 atoms, spin-polarised): from 15 s (18 k-points) to 49 s (60 k-points) on 16 vCPUs (AMD EPYC), summing to 1.9 min.", "PBEsol+U search for the lowest filling of the orbitals (32 atoms, 9 k-points, spin-polarised, light settings): 69 s on 4 vCPUs (AMD EPYC).", "PBEsol+U single point with band energies, 4 runs (32 atoms, 60 k-points, spin-polarised): from 76 s (bands at 29 k-points) to 1.7 min (bands at 61 k-points) on 16 vCPUs (AMD EPYC), summing to 5.8 min.", "PBEsol+U DFPT permittivity and Born charges with their ground state (32 atoms, 9 k-points, spin-polarised): 7.2 min on 16 vCPUs (AMD EPYC).", "PBEsol+U DFPT permittivity and Born charges with their ground state (32 atoms, 30 k-points, further k-points of its own for the field's response, spin-polarised): 5.5 min on 16 vCPUs (AMD EPYC).", "PBEsol+U relaxation (32 atoms, 18 k-points, spin-polarised, 5 steps): 40 s on 16 vCPUs (AMD EPYC).", "PBEsol+U DFPT Γ-point phonons, permittivity and Born charges with their ground state (32 atoms, 30 k-points, further k-points of its own for the field's response, spin-polarised): 22 min on 16 vCPUs (AMD EPYC).", "Together these used 127 vCPU-hours."]}}